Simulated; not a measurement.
{"formula": "C36H36Fe2O2S2Sn", "space_group": "P1", "property": "spin–orbit splittings at the band edges", "method": {"name": "r²SCAN with spin–orbit coupling", "program": "dft", "known_error": "In our tests on 11 semiconductors with no atom heavier than tellurium, r²SCAN's split-off energies were typically 5% under the measured ones (in Carrier and Wei, arXiv:cond-mat/0403409), while its gaps are usually too narrow, and its spin splittings have had only one test against measurement (Sakano et al., arXiv:1205.3005)."}, "notes": ["The bands, and so the gap, were made self-consistent with spin–orbit coupling, with no atom moved.", "Coordinates of k are in the reciprocal axes of the conventional cell.", "The remaining notes are on the crystal's structure and ground state.", "In a crystal of molecules, the gap in r²SCAN+rVV10 was typically 35 to 45% narrower than by G₀W₀ in our tests."], "values": {"r²SCAN_gap_without_the_coupling_eV": 2.92, "r²SCAN_gap_with_the_coupling_eV": 2.9, "valence_top_at": "near k = (0.5, 0.33, −0.17)", "conduction_bottom_at": "near k = (0.15, 0.06, 0.33)", "valence_spin_splitting_meV": 1, "valence_spin_splitting_coefficient_α_eV_Å": "under 0.05", "conduction_spin_splitting_meV": 6, "conduction_spin_splitting_coefficient_α_eV_Å": "under 0.05"}, "structure": {"cell": {"a": 7.497, "b": 10.729, "c": 10.691, "alpha": 64.36, "beta": 83.87, "gamma": 76.55}, "sites": [["Fe", "1a", -0.007, 0.0041, -0.0013], ["Fe", "1a", 0.3901, 0.1693, 0.3728], ["Sn", "1a", 0.1798, 0.2353, 0.681], ["H", "1a", 0.009, 0.1982, 0.4086], ["H", "1a", 0.1229, 0.5743, 0.8835], ["H", "1a", 0.1021, 0.7131, 0.0744], ["H", "1a", 0.1437, 0.378, 0.1713], ["H", "1a", 0.1693, 0.4653, 0.731], ["H", "1a", 0.188, 0.3123, 0.8911], ["H", "1a", 0.2218, 0.9374, 0.4774], ["H", "1a", 0.2555, 0.8307, 0.204], ["H", "1a", 0.3207, 0.0775, 0.0141], ["H", "1a", 0.3294, 0.593, 0.5651], ["H", "1a", 0.3846, 0.3483, 0.7836], ["H", "1a", 0.4365, 0.2253, 0.092], ["H", "1a", 0.4469, 0.5155, 0.9027], ["H", "1a", 0.4266, 0.5202, 0.0661], ["H", "1a", 0.4812, 0.9548, 0.2812], ["H", "1a", 0.462, 0.7803, 0.8978], ["H", "1a", 0.5061, 0.9735, 0.6335], ["H", "1a", 0.5496, 0.6917, 0.633], ["H", "1a", 0.5905, 0.3848, 0.0399], ["H", "1a", 0.6835, 0.3072, 0.2642], ["H", "1a", 0.6824, 0.5761, 0.2265], ["H", "1a", 0.6772, 0.1223, 0.8299], ["H", "1a", 0.6746, 0.892, 0.0743], ["H", "1a", 0.6863, 0.9352, 0.8028], ["H", "1a", 0.7562, 0.0278, 0.4254], ["H", "1a", 0.8249, 0.8024, 0.5682], ["H", "1a", 0.8151, 0.3552, 0.6451], ["H", "1a", 0.8451, 0.2966, 0.8701], ["H", "1a", 0.8409, 0.9279, 0.2636], ["H", "1a", 0.8589, 0.1988, 0.6173], ["H", "1a", 0.8988, 0.4173, 0.9866], ["H", "1a", 0.905, 0.6708, 0.2975], ["H", "1a", 0.9159, 0.3583, 0.4876], ["H", "1a", 0.9685, 0.6365, 0.6065], ["H", "1a", 0.9507, 0.1749, 0.1389], ["H", "1a", 0.9864, 0.7736, 0.443], ["C", "1a", 0.1236, 0.1701, 0.3491], ["C", "1a", 0.1329, 0.9083, 0.8826], ["C", "1a", 0.1475, 0.8121, 0.0269], ["C", "1a", 0.1951, 0.2652, 0.2234], ["C", "1a", 0.2056, 0.0302, 0.8584], ["C", "1a", 0.237, 0.355, 0.784], ["C", "1a", 0.2338, 0.0318, 0.3846], ["C", "1a", 0.2304, 0.8732, 0.094], ["C", "1a", 0.2654, 0.0051, 0.9918], ["C", "1a", 0.3497, 0.1849, 0.1814], ["C", "1a", 0.3731, 0.0411, 0.2812], ["C", "1a", 0.3998, 0.2074, 0.5436], ["C", "1a", 0.4573, 0.6076, 0.5088], ["C", "1a", 0.4593, 0.3146, 0.4201], ["C", "1a", 0.4984, 0.5712, 0.3977], ["C", "1a", 0.5204, 0.0771, 0.5566], ["C", "1a", 0.5252, 0.4964, 0.9923], ["C", "1a", 0.5821, 0.6632, 0.546], ["C", "1a", 0.6116, 0.2528, 0.3584], ["C", "1a", 0.6067, 0.7346, 0.8977], ["C", "1a", 0.6506, 0.1049, 0.4451], ["C", "1a", 0.6554, 0.5986, 0.3175], ["C", "1a", 0.6641, 0.5879, 0.9467], ["C", "1a", 0.7314, 0.1038, 0.9275], ["C", "1a", 0.7471, 0.6824, 0.4733], ["C", "1a", 0.7297, 0.9829, 0.0564], ["C", "1a", 0.7321, 0.8216, 0.8438], ["C", "1a", 0.7792, 0.6534, 0.3563], ["C", "1a", 0.8204, 0.1969, 0.9486], ["C", "1a", 0.8169, 1.0023, 0.1569], ["C", "1a", 0.8515, 0.531, 0.946], ["C", "1a", 0.8736, 0.1342, 0.0906], ["C", "1a", 0.8884, 0.728, 0.5238], ["C", "1a", 0.9093, 0.2929, 0.5983], ["C", "1a", 0.9168, 0.7629, 0.8382], ["C", "1a", 0.9784, 0.6177, 0.8905], ["O", "1a", 0.1767, 0.4963, 0.444], ["O", "1a", 0.2386, 0.7853, 0.7138], ["S", "1a", 0.0725, 0.8764, 0.7457], ["S", "1a", 0.3418, 0.4943, 0.3516]], "relaxed_in": "r²SCAN+rVV10", "starting_structure": "a measured one from the Crystallography Open Database"}, "ground_state": {"method": "r²SCAN+rVV10", "program": "dft", "energy_above_hull_meV_per_atom": 241, "magnetic_order": "none"}, "notes_on_the_results": {"notes": ["Without the coupling, neither edge is a threefold level that lies clear of the other bands, so no split-off energy is given.", "Spins at the valence edge: the band's two branches lie 1.5 meV apart. The edge lies 0.118 Å⁻¹ from the zone-boundary point k = (0.5, 0.5, 0), where time reversal makes them meet, and under 1 meV higher than the band there. Near that point they have no splitting that is linear in k, or one with a coefficient under 0.05 eV Å. The fit gives about 0.012, which is too small to be resolved here.", "Spins at the conduction edge: the band's two branches lie 6.4 meV apart. The edge lies 0.178 Å⁻¹ from the zone-boundary point k = (0, 0, 0.5), where time reversal makes them meet, and 4.3 meV lower than the band there. Near that point they have no splitting that is linear in k, or one with a coefficient under 0.05 eV Å. The fit gives about 0.033, which is too small to be resolved here."]}, "run_times": {"this_property": ["r²SCAN single point, 2 runs (79 atoms): 10 s (12 k-points) and 80 s (60 k-points) on 16 vCPUs.", "r²SCAN single point with band energies, 2 runs (79 atoms, 12 k-points): 70 s (bands at 66 k-points) and 93 s (bands at 53 k-points) on 16 vCPUs (Intel Xeon).", "r²SCAN+SOC single point with band energies (79 atoms, 12 k-points, with a search for the band edges over many further k-points): 9.7 min on 16 vCPUs (Intel Xeon).", "Together these used 3.7 vCPU-hours."]}}